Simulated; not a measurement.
{"formula": "Tm(HCO2)3", "space_group": "R3m", "property": "dielectric response", "method": {"name": "r²SCAN perturbation theory, at 0 K", "program": "our DFT code", "known_error": "In our tests against measurements, in r²SCAN, electronic permittivities of main-group and closed-shell compounds were typically 4% too high (65 crystals), and static ones under 20 were 4% off (85, mostly measured at room temperature); in oxides with 4f in the core, three electronic ones were within 7% and four static ones under 30 were 1 to 22% off, but no tested crystal was molecular or hydrogen-bonded."}, "notes": ["Harmonic stretches of bonds to H lie several per cent above the real ones.", "Any group that turns in the real crystal, and would add to the static permittivity, is held here in one orientation.", "The indices and the reflectance, at normal incidence, hold well below the gap and above the vibrations, and the polarisability is by Clausius and Mossotti's relation. A single permittivity is a mean over directions, and the single index and the reflectance follow from the mean electronic permittivity. The principal indices are listed lowest first, and the birefringence is their spread.", "Tensors have x along a and y in the plane of a and b, and a Born tensor is that of the atom at its site's listed position, with a row for each direction of the field. An element's sites are numbered in the structure's order.", "The listed frequencies are harmonic, at Γ and transverse, with each degenerate set given once. Stability away from Γ wasn't calculated.", "The static permittivity is for a cell that keeps its shape, so it leaves out any part from a piezoelectric strain.", "The remaining notes are on the crystal's structure and ground state.", "Tm is calculated as trivalent, with its 4f electrons held in the core, so their moment and levels are left out. Its PAW file is pslibrary's, regenerated with an added f projector that was set by agreement with VASP.", "Tm's empty 4f level may really lie below the conduction band, and narrow the gap.", "The gap in r²SCAN is usually too narrow, unless a real 4f level lies inside it."], "values": {"static_permittivity": 7.47, "electronic_permittivity": 2.98, "ionic_permittivity": 4.5, "refractive_index": 1.73, "principal_refractive_indices": [1.718, 1.73, 1.73], "birefringence": 0.012, "reflectance_below_the_gap": 0.071, "electronic_polarisability_Å3_per_formula_unit": 11.2, "static_permittivity_tensor": [[7.7, 0, 0], [0, 7.7, 0], [0, 0, 7.03]], "electronic_permittivity_tensor": [[2.99, 0, 0], [0, 2.99, 0], [0, 0, 2.95]], "born_charges_e": [{"site": "Tm", "mean": 4.07, "tensor": [[4.22, 0, 0], [0, 4.22, 0], [0, 0, 3.78]]}, {"site": "H", "mean": 0.16, "tensor": [[0.08, 0.06, -0.04], [0.06, 0.14, 0.02], [-0.06, 0.03, 0.27]]}, {"site": "C", "mean": 1.54, "tensor": [[2.41, -1.18, 0.69], [-1.18, 1.04, -0.4], [0.51, -0.29, 1.16]]}, {"site": "O1", "mean": -1.5, "tensor": [[-1.94, 0.75, -0.9], [0.75, -1.07, 0.52], [-0.35, 0.2, -1.49]]}, {"site": "O2", "mean": -1.55, "tensor": [[-2.2, 0.81, 0.24], [0.81, -1.26, -0.14], [-0.19, 0.11, -1.19]]}], "infrared_active_frequencies_cm-1": [142, 156, 187, 217, 233, 272, 283, 330, 348, 785, 789, 1116, 1381, 1388, 1441, 1466, 1597, 1602, 3078, 3080], "permittivity_that_each_adds": [1.22, 0.52, 0.04, 0.91, 1.36, 0.03, 0.01, 0.01, 0.01, 0.0, 0.05, 0.0, 0.0, 0.04, 0.01, 0.05, 0.01, 0.21, 0.0, 0.0], "other_optical_frequencies_cm-1": [151, 264, 301, 1102], "highest_polar_longitudinal_frequency_cm-1": 3081}, "structure": {"cell": {"a": 10.248, "c": 3.908}, "sites": [["Tm", "3a", 0, 0, 0], ["H", "9b", 0.1613, 0.8387, 0.4809], ["C", "9b", 0.1794, 0.8206, 0.2134], ["O", "9b", 0.1302, 0.8698, 0.9833], ["O", "9b", 0.2497, 0.7503, 0.159]], "relaxed_in": "r²SCAN", "starting_structure": "a calculated one from the Materials Project"}, "ground_state": {"method": "r²SCAN", "program": "our DFT code", "energy_above_hull_meV_per_atom": 132, "magnetic_order_without_4f_moments": "none"}, "notes_on_the_results": {"notes": ["Of the 4.50 that the ions add to the mean permittivity, 1.36 comes from the vibration at 233 cm⁻¹ (kinetic energy 57% O and 24% C), 1.22 from that at 142 cm⁻¹ (44% Tm, 38% O and 16% C) and 0.91 from that at 217 cm⁻¹ (69% O and 21% C). The polar vibrations' mean frequency, weighted by what each adds and taken over inverse squares, is 187 cm⁻¹.", "The lowest optical vibration's kinetic energy is 44% Tm, 38% O and 16% C, and the highest one's 91% H."]}, "run_times": {"this_property": ["Our DFT code, r²SCAN DFPT Γ-point phonons, permittivity and Born charges with their ground state (13 atoms, 112 k-points): 3.7 min on 16 vCPUs (Intel Xeon)."]}}